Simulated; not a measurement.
{"series": "on several surfaces: first ZnCl₂ binds at X–H and loses Cl as HCl; and in this step H₂O replaces the grafted group's Cl with OH, releasing HCl", "what_changes": "the surface", "about": "These values are gathered from the members' own records, and the series may have further members that aren't given here. A pair of members is compared in the methods that have both. The methods disagree on it if two put it in opposite orders, each by more than any stated margin, and it's otherwise too close to tell if one is within that margin. Signs are counted likewise. A percentage is null where the mean size is within the margin. Agreement between methods doesn't show that they're right.", "quantities": [{"quantity": "the largest rise on the whole way from the reactants to the products, any desorption included, in eV", "methods_and_checks": ["Plane-wave PAW DFT on slabs in the DFT code, with no zero-point terms. A learned potential proposed the structures, r²SCAN+rVV10 converged them, and any other method is a single point on those. This sort of step missed our check against measurements. Against 4 measured apparent activation energies, of silanes with silica's OH and of water with Al–CH₃, with zero-point terms added, r²SCAN+rVV10 was off by 0.27 eV on average (31% of their mean size), and too low in 2. On the same structures the error was 0.26 eV (30%) in HSE06-D3(BJ), 0.28 eV (33%) in rev-vdW-DF2, 0.48 eV (56%) in RPBE. Of 5 differences over 0.3 eV between those cases, r²SCAN+rVV10 had the right sign in 3, and was off by 0.45 eV (55%) on average. One reference was measured in supercritical CO₂, and one is our slope through two measured rates. No barrier of a metal precursor, or on a nitride, was checked. As a rough test of energies, one molecule's ligand exchanges in r²SCAN+rVV10 released this share of a whole cycle's measured heat, which includes the film's condensation: 72% for Al₂O₃. RPBE has no dispersion term, so can put a state that dispersion binds, as it does a large adsorbed molecule, far too high. The methods' agreement is therefore also counted without it."], "members": [{"member": "hydroxylated bixbyite In₂O₃(111), with 3.4 bridging OH per nm²", "note": "No saddle was found. Its own record lists a doubt.", "r²SCAN+rVV10": 2.57, "HSE06-D3(BJ)": 2.55, "rev-vdW-DF2": 2.29, "RPBE": 1.71, "ωB97M-V": 2.51}, {"member": "hydroxylated rutile SnO₂(110), with 4.7 terminal OH and 4.7 bridging OH per nm²", "note": "Other bonds changed too, so its value isn't this step's."}, {"member": "hydroxylated β-Ga₂O₃(010), with 5.8 terminal OH and 5.8 bridging OH per nm²", "note": "Its own record lists a doubt. It counts from the gas bound at another site.", "r²SCAN+rVV10": 1.8, "HSE06-D3(BJ)": 1.84, "rev-vdW-DF2": 1.63, "RPBE": 1.17, "ωB97M-V": 1.75}], "agreement": {"margin": 0.03, "all methods but RPBE": {"on_each_member's_sign": {"agree": 2, "disagree": 0}, "on_each_pair's_order": {"agree": 1, "disagree": 0}}, "all methods": {"on_each_member's_sign": {"agree": 2, "disagree": 0}, "on_each_pair's_order": {"agree": 1, "disagree": 0}}, "HSE06-D3(BJ) against r²SCAN+rVV10": {"on_each_member's_sign": {"agree": 2, "disagree": 0}, "on_each_pair's_order": {"agree": 1, "disagree": 0}, "mean_difference": 0.01, "mean_absolute_difference_as_percent_of_the_mean_size": 1.4, "mean_absolute_difference_in_changes_between_members_as_percent_of_their_mean_size": 7.8}, "rev-vdW-DF2 against r²SCAN+rVV10": {"on_each_member's_sign": {"agree": 2, "disagree": 0}, "on_each_pair's_order": {"agree": 1, "disagree": 0}, "mean_difference": -0.225, "mean_absolute_difference_as_percent_of_the_mean_size": 10.3, "mean_absolute_difference_in_changes_between_members_as_percent_of_their_mean_size": 14.3}, "ωB97M-V against r²SCAN+rVV10": {"on_each_member's_sign": {"agree": 2, "disagree": 0}, "on_each_pair's_order": {"agree": 1, "disagree": 0}, "mean_difference": -0.055, "mean_absolute_difference_as_percent_of_the_mean_size": 2.5, "mean_absolute_difference_in_changes_between_members_as_percent_of_their_mean_size": 1.3}, "RPBE against r²SCAN+rVV10": {"on_each_member's_sign": {"agree": 2, "disagree": 0}, "on_each_pair's_order": {"agree": 1, "disagree": 0}, "mean_difference": -0.745, "mean_absolute_difference_as_percent_of_the_mean_size": 34.1, "mean_absolute_difference_in_changes_between_members_as_percent_of_their_mean_size": 29.9}}}, {"quantity": "the adsorption energy, in eV", "methods_and_checks": ["Plane-wave PAW DFT on slabs in the DFT code, with no zero-point terms. A learned potential proposed the structures, r²SCAN+rVV10 converged them, and any other method is a single point on those. This sort of step missed our check against measurements. Against 4 measured apparent activation energies, of silanes with silica's OH and of water with Al–CH₃, with zero-point terms added, r²SCAN+rVV10 was off by 0.27 eV on average (31% of their mean size), and too low in 2. On the same structures the error was 0.26 eV (30%) in HSE06-D3(BJ), 0.28 eV (33%) in rev-vdW-DF2, 0.48 eV (56%) in RPBE. Of 5 differences over 0.3 eV between those cases, r²SCAN+rVV10 had the right sign in 3, and was off by 0.45 eV (55%) on average. One reference was measured in supercritical CO₂, and one is our slope through two measured rates. No barrier of a metal precursor, or on a nitride, was checked. As a rough test of energies, one molecule's ligand exchanges in r²SCAN+rVV10 released this share of a whole cycle's measured heat, which includes the film's condensation: 72% for Al₂O₃. RPBE has no dispersion term, so can put a state that dispersion binds, as it does a large adsorbed molecule, far too high. The methods' agreement is therefore also counted without it."], "members": [{"member": "hydroxylated bixbyite In₂O₃(111), with 3.4 bridging OH per nm²", "note": "Its own record lists a doubt.", "r²SCAN+rVV10": -1.35, "HSE06-D3(BJ)": -1.25, "rev-vdW-DF2": -1.19, "RPBE": -0.69, "ωB97M-V": -1.27}, {"member": "hydroxylated rutile SnO₂(110), with 4.7 terminal OH and 4.7 bridging OH per nm²", "note": "Its own record lists a doubt.", "r²SCAN+rVV10": -1.18, "HSE06-D3(BJ)": -1.11, "rev-vdW-DF2": -0.97, "RPBE": -0.52, "ωB97M-V": -1.11}, {"member": "hydroxylated β-Ga₂O₃(010), with 5.8 terminal OH and 5.8 bridging OH per nm²", "note": "Its own record lists a doubt.", "r²SCAN+rVV10": -0.88, "HSE06-D3(BJ)": -0.76, "rev-vdW-DF2": -0.71, "RPBE": -0.13, "ωB97M-V": -0.81}], "agreement": {"margin": 0.03, "all methods but RPBE": {"on_each_member's_sign": {"agree": 3, "disagree": 0}, "on_each_pair's_order": {"agree": 3, "disagree": 0}}, "all methods": {"on_each_member's_sign": {"agree": 3, "disagree": 0}, "on_each_pair's_order": {"agree": 3, "disagree": 0}}, "HSE06-D3(BJ) against r²SCAN+rVV10": {"on_each_member's_sign": {"agree": 3, "disagree": 0}, "on_each_pair's_order": {"agree": 3, "disagree": 0}, "mean_difference": 0.0967, "mean_absolute_difference_as_percent_of_the_mean_size": 8.5, "mean_absolute_difference_in_changes_between_members_as_percent_of_their_mean_size": 10.6}, "rev-vdW-DF2 against r²SCAN+rVV10": {"on_each_member's_sign": {"agree": 3, "disagree": 0}, "on_each_pair's_order": {"agree": 3, "disagree": 0}, "mean_difference": 0.18, "mean_absolute_difference_as_percent_of_the_mean_size": 15.8, "mean_absolute_difference_in_changes_between_members_as_percent_of_their_mean_size": 10.6}, "ωB97M-V against r²SCAN+rVV10": {"on_each_member's_sign": {"agree": 3, "disagree": 0}, "on_each_pair's_order": {"agree": 3, "disagree": 0}, "mean_difference": 0.0733, "mean_absolute_difference_as_percent_of_the_mean_size": 6.5, "mean_absolute_difference_in_changes_between_members_as_percent_of_their_mean_size": 2.1}, "RPBE against r²SCAN+rVV10": {"on_each_member's_sign": {"agree": 3, "disagree": 0}, "on_each_pair's_order": {"agree": 3, "disagree": 0}, "mean_difference": 0.69, "mean_absolute_difference_as_percent_of_the_mean_size": 60.7, "mean_absolute_difference_in_changes_between_members_as_percent_of_their_mean_size": 19.1}}}, {"quantity": "the reaction energy, in eV", "methods_and_checks": ["Plane-wave PAW DFT on slabs in the DFT code, with no zero-point terms. A learned potential proposed the structures, r²SCAN+rVV10 converged them, and any other method is a single point on those. This sort of step missed our check against measurements. Against 4 measured apparent activation energies, of silanes with silica's OH and of water with Al–CH₃, with zero-point terms added, r²SCAN+rVV10 was off by 0.27 eV on average (31% of their mean size), and too low in 2. On the same structures the error was 0.26 eV (30%) in HSE06-D3(BJ), 0.28 eV (33%) in rev-vdW-DF2, 0.48 eV (56%) in RPBE. Of 5 differences over 0.3 eV between those cases, r²SCAN+rVV10 had the right sign in 3, and was off by 0.45 eV (55%) on average. One reference was measured in supercritical CO₂, and one is our slope through two measured rates. No barrier of a metal precursor, or on a nitride, was checked. As a rough test of energies, one molecule's ligand exchanges in r²SCAN+rVV10 released this share of a whole cycle's measured heat, which includes the film's condensation: 72% for Al₂O₃. RPBE has no dispersion term, so can put a state that dispersion binds, as it does a large adsorbed molecule, far too high. The methods' agreement is therefore also counted without it."], "members": [{"member": "hydroxylated bixbyite In₂O₃(111), with 3.4 bridging OH per nm²", "note": "Its own record lists a doubt.", "r²SCAN+rVV10": 1.06, "HSE06-D3(BJ)": 1.17, "rev-vdW-DF2": 0.96, "RPBE": 1.02, "ωB97M-V": 1.1}, {"member": "hydroxylated rutile SnO₂(110), with 4.7 terminal OH and 4.7 bridging OH per nm²", "note": "Its own record lists a doubt.", "r²SCAN+rVV10": 1.05, "HSE06-D3(BJ)": 1.17, "rev-vdW-DF2": 0.98, "RPBE": 1.08, "ωB97M-V": 1.11}, {"member": "hydroxylated β-Ga₂O₃(010), with 5.8 terminal OH and 5.8 bridging OH per nm²", "note": "Its own record lists a doubt.", "r²SCAN+rVV10": 0.74, "HSE06-D3(BJ)": 0.89, "rev-vdW-DF2": 0.7, "RPBE": 0.78, "ωB97M-V": 0.79}], "agreement": {"margin": 0.03, "all methods but RPBE": {"on_each_member's_sign": {"agree": 3, "disagree": 0}, "on_each_pair's_order": {"agree": 2, "disagree": 0, "too_close_to_tell": 1}}, "all methods": {"on_each_member's_sign": {"agree": 3, "disagree": 0}, "on_each_pair's_order": {"agree": 2, "disagree": 0, "too_close_to_tell": 1}}, "HSE06-D3(BJ) against r²SCAN+rVV10": {"on_each_member's_sign": {"agree": 3, "disagree": 0}, "on_each_pair's_order": {"agree": 2, "disagree": 0, "too_close_to_tell": 1}, "mean_difference": 0.127, "mean_absolute_difference_as_percent_of_the_mean_size": 13.3, "mean_absolute_difference_in_changes_between_members_as_percent_of_their_mean_size": 12.5}, "rev-vdW-DF2 against r²SCAN+rVV10": {"on_each_member's_sign": {"agree": 3, "disagree": 0}, "on_each_pair's_order": {"agree": 2, "disagree": 0, "too_close_to_tell": 1}, "mean_difference": -0.07, "mean_absolute_difference_as_percent_of_the_mean_size": 7.4, "mean_absolute_difference_in_changes_between_members_as_percent_of_their_mean_size": 18.8}, "ωB97M-V against r²SCAN+rVV10": {"on_each_member's_sign": {"agree": 3, "disagree": 0}, "on_each_pair's_order": {"agree": 2, "disagree": 0, "too_close_to_tell": 1}, "mean_difference": 0.05, "mean_absolute_difference_as_percent_of_the_mean_size": 5.3, "mean_absolute_difference_in_changes_between_members_as_percent_of_their_mean_size": 6.3}, "RPBE against r²SCAN+rVV10": {"on_each_member's_sign": {"agree": 3, "disagree": 0}, "on_each_pair's_order": {"agree": 2, "disagree": 0, "too_close_to_tell": 1}, "mean_difference": 0.01, "mean_absolute_difference_as_percent_of_the_mean_size": 3.9, "mean_absolute_difference_in_changes_between_members_as_percent_of_their_mean_size": 25.0}}}]}